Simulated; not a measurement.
{"formula": "Co3SnC", "space_group": "Pm-3m", "property": "Mössbauer parameters", "of": {"nucleus": "119Sn"}, "method": {"name": "r²SCAN", "program": "dft", "known_error": "In our tests its isomer shifts missed 27 measured ones by 0.12 mm/s on average, and its splittings were typically a quarter off, and too large for tin(II)."}, "notes": ["The parameters are for atoms at rest. Velocities are for the γ ray of 23.87 keV.", "The hyperfine field rests on the calculated magnetic order, leaves out its orbital and dipolar parts, and isn't given as a value. At Sb in Pd₂MnSb it was 15% too large (Phys. Rev. C 13, OSTI 7362589).", "The isomer shift is against CaSnO₃ or SnO₂, from the density at the nucleus by a straight line that is fitted to the measured shifts of 27 sites. How well it ranks similar crystals hasn't been tested.", "The values leave out spin–orbit coupling.", "The remaining notes are on the crystal's structure and ground state.", "r²SCAN puts the magnetic metals Cr, Fe and Co too low in energy beside many of their compounds, so one that has been made can seem unstable, most of all where that element is among its competing phases. r²SCAN puts grey tin, the reference for Sn, about 0.1 eV per atom too far below white tin, the metal (against the real difference in Mehl et al., arXiv:2010.07168). So a metal's formation energy can be about 0.1 eV too high for each Sn atom, as our fit to measured intermetallics also finds, with a wide scatter. That changes its energy above the hull only where elemental Sn is a competing phase.", "r²SCAN can give a metal moments that are too large, or that the real one lacks, and can choose the wrong order."], "values": {"sites": {"Sn": {"isomer_shift_mm_per_s": 1.31, "quadrupole_splitting_mm_per_s": 0, "contact_hyperfine_field_T": null}}}, "structure": {"cell": {"a": 3.825}, "sites": [["Co", "3c", 0, 0.5, 0.5], ["Sn", "1a", 0, 0, 0], ["C", "1b", 0.5, 0.5, 0.5]], "relaxed_in": "r²SCAN", "starting_structure": "a calculated one from the Materials Project"}, "ground_state": {"method": "r²SCAN", "program": "dft", "energy_above_hull_meV_per_atom": 148, "magnetic_order": "ferromagnetic"}, "notes_on_the_results": {"notes": ["At Sn the calculation gives a contact hyperfine field of +10.8 T, counted as positive along the crystal's net spin moment.", "By Löwdin's projections, Sn's valence shell holds 1.40 s and 2.96 p electrons. These counts move charge from anions to cations, so they compare only between sites with like neighbours, and to about 0.03 electron. In a few test crystals an s electron was worth about +3.6 mm/s of shift, and a p electron −0.4."]}, "run_times": {"this_property": ["r²SCAN single point with electric field gradients, 2 runs (5 atoms, spin-polarised): 38 s (3,456 k-points) and 57 s (6,750 k-points) on 4 vCPUs (AMD EPYC).", "r²SCAN single point (5 atoms, 1,458 k-points, spin-polarised): 23 s on 4 vCPUs (AMD EPYC).", "Together these used 7.9 vCPU-minutes."]}}